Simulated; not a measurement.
{"formula": "Sc8Ag", "space_group": "I4/mmm", "property": "magnetic ground state among collinear orders", "method": {"name": "r²SCAN", "program": "dft", "known_error": "On metals with no moment on V to Ni or in an f shell in our tests, it told rightly whether a magnet has a net moment or is an antiferromagnet in 4 of 7, gave moments to 7 of 18 that have no magnetic order, and made weak magnets' moments several times too large. Its competing phases and elements may have used any of our builds. Put on one zero, their energies agreed within 0.13 meV per atom in nine of ten, but about one magnetic run in fifty ended in another state."}, "notes": ["The moments are spins alone, and a site's is that within a sphere whose radius is about 0.4 of its atom's shortest bond.", "A label such as Sc1 counts that element's sites, in the structure's order.", "The polarisation is averaged over about 0.1 eV.", "r²SCAN can give a metal moments that are too large, or that the real one lacks, and can choose the wrong order."], "caution": "Some of these results are doubtful; see the notes after them.", "structure": {"cell": {"a": 10.953, "c": 3.565}, "sites": [["Sc", "8h", 0.3417, 0.3417, 0], ["Sc", "8i", 0.3365, 0, 0], ["Ag", "2a", 0, 0, 0]], "relaxed_in": "r²SCAN", "starting_structure": "a calculated one from the Alexandria database"}, "values": {"magnetic_order": "ferromagnetic", "kind_of_order_is_decided_in_this_method": true, "net_moment_μB_per_formula_unit": 1.62, "magnetisation_T": 0.088, "site_moments_μB": {"Sc1": 0.39, "Sc2": -0.16}, "spin_polarisation_at_fermi_level_percent": 32, "list_of_orders": [{"order": "parallel spins", "energy_meV_per_magnetic_atom": 0}, {"order": "spins opposed in all of the Sc2–Sc2 pairs at 3.10 Å (0.4 μB on only half of the Sc)", "energy_meV_per_magnetic_atom": 20}, {"order": "spins opposed in all of the Sc2–Sc2 pairs at 3.10 Å, none of the Sc1–Sc2 pairs at 3.16 Å and all of the Sc1–Sc1 pairs at 3.35 Å", "energy_meV_per_magnetic_atom": 31}]}, "ground_state": {"method": "r²SCAN", "program": "dft", "energy_above_hull_meV_per_atom": 95}, "notes_on_the_results": {"notes": ["By their coarse meshes of k-points, the list's energies can be several meV off.", "This is the lowest state found from nine collinear starts. The list's distances and energies, per magnetic atom, are from rougher runs with fewer k-points, on the structure relaxed from parallel spins. With the two compared states relaxed and with the full k-points, the best other state lies 18.1 meV per magnetic atom higher. The list leaves out further states, from +39 up. The atoms that count as magnetic here are half of the Sc."]}}